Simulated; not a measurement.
{"formula": "Sc5AsP4", "space_group": "I4/m", "property": "plasma frequency and Fermi velocity", "method": {"name": "r²SCAN", "program": "The DFT code and BoltzTraP2 26.3.1", "known_error": "In our tests on 28 metals, its plasma frequencies missed the measured ones by 13% in the median and were mostly too high, most of all in the magnets Fe and FeSn, at 1.7 and 2.6 times the measured."}, "notes": ["BoltzTraP2 interpolated the bands from 168 irreducible k-points. The sums over the Fermi surface are at 300 K, without spin–orbit coupling. The plasma frequency is Drude's, unscreened. All electrons are taken to have one mean free path λ, which isn't calculated. Correlations that make electrons heavier are left out."], "structure": {"cell": {"a": 8.459, "c": 5.35}, "sites": [["Sc", "2a", 0, 0, 0], ["Sc", "8h", 0.1955, 0.3986, 0], ["As", "2b", 0, 0, 0.5], ["P", "8h", 0.1011, 0.7001, 0]], "relaxed_in": "r²SCAN", "starting_structure": "a calculated one from the Alexandria database"}, "values": {"plasma_frequency_eV": 2.7, "rms_fermi_velocity_1e5_m_per_s": 7.31, "resistivity_times_mean_free_path_1e-16_ohm_m2": 49.9, "lowest_plasma_frequency_eV": 2.67, "highest_plasma_frequency_eV": 2.72, "resistivity_times_mean_free_path_along_best_axis_1e-16_ohm_m2": 49.3, "resistivity_times_mean_free_path_along_worst_axis_1e-16_ohm_m2": 51.0}, "ground_state": {"method": "r²SCAN", "program": "dft", "energy_above_hull_meV_per_atom": 4, "magnetic_order": "none"}, "notes_on_the_results": {"notes": ["The plasma frequency is 2.72 eV in the ab plane and 2.67 along c, with a root mean square of 2.70. On their own k-mesh, these sums have 0.10 states per eV and atom at the Fermi level.", "The resistivity times λ is 49.3 × 10⁻¹⁶ Ω m² in the ab plane and 51.0 along c, with a harmonic mean of 49.9."]}, "run_times": {"this_property": ["r²SCAN single point with band energies (10 atoms, 256 k-points, bands at 60 k-points): 18 s on 4 vCPUs (AMD EPYC).", "r²SCAN single point with band energies, 2 runs (10 atoms, 256 k-points): 8 s (bands at 168 k-points) and 16 s (bands at 320 k-points) on 16 vCPUs (AMD EPYC).", "BoltzTraP2, band interpolation and Boltzmann transport, 2 runs (10 atoms, 5 bands): 5 s (60 irreducible k-points) and 6 s (168 irreducible k-points) on 4 vCPUs (AMD EPYC).", "Together these used 8.3 vCPU-minutes."]}}